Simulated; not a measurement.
{"formula": "RbH2I3O9", "space_group": "P1", "property": "electric field gradients and quadrupole couplings", "method": {"name": "r²SCAN", "program": "dft", "known_error": "In our tests on 74 crystals, 83 quadrupole couplings of various elements lay typically 10% from the measured ones, and within 25% four times in five, though small ones can be far off."}, "notes": ["The gradients are for atoms at rest. Vzz is the tensor's principal value of largest size. A coupling is the size of eQVzz/h, for the isotope's tabulated quadrupole moment Q (Stone, IAEA, INDC(NDS)-0833, 2021). A site's number counts its element's sites in the structure's order.", "Spin–orbit coupling is left out, which can move the gradients at and beside I. In our tests it moved some heavy elements' by next to nothing, and Bi's in Bi₂Se₃ by over half.", "Our tests had no ²H. Where water or a CH₃, NH₃ or NH₄ group turns, a measured coupling is an average, and can be far smaller.", "The remaining notes are on the crystal's structure and ground state.", "The gap in r²SCAN is typically 20 to 30% too narrow, by our tests."], "caution": "Some of these results are doubtful; see the notes after them.", "structure": {"cell": {"a": 7.482, "b": 7.591, "c": 8.245, "alpha": 77.96, "beta": 85.04, "gamma": 82.76}, "sites": [["Rb", "1a", 0, 0, 0], ["Rb", "1a", 0.2767, 0.63, 0.3044], ["H", "1a", 0.1271, 0.8703, 0.6398], ["H", "1a", 0.1652, 0.3113, 0.6815], ["H", "1a", 0.5654, 0.2275, 0.4782], ["H", "1a", 0.7156, 0.4057, 0.8189], ["I", "1a", 0.2992, 0.5148, 0.8151], ["I", "1a", 0.4918, 0.1343, 0.2321], ["I", "1a", 0.5409, 0.9434, 0.8007], ["I", "1a", 0.7482, 0.6876, 0.4878], ["I", "1a", 0.7844, 0.5016, 0.0652], ["I", "1a", 0.9771, 0.1483, 0.4664], ["O", "1a", 0.0022, 0.5773, 0.0563], ["O", "1a", 0.0472, 0.355, 0.5002], ["O", "1a", 0.1034, 0.0015, 0.6488], ["O", "1a", 0.1792, 0.6534, 0.6457], ["O", "1a", 0.2297, 0.287, 0.7861], ["O", "1a", 0.2734, 0.0584, 0.2426], ["O", "1a", 0.3763, 0.7886, 0.9009], ["O", "1a", 0.4482, 0.2426, 0.4249], ["O", "1a", 0.4534, 0.3532, 0.0944], ["O", "1a", 0.5212, 0.4798, 0.7162], ["O", "1a", 0.5509, 0.851, 0.4999], ["O", "1a", 0.5955, 0.0179, 0.985], ["O", "1a", 0.6788, 0.6124, 0.308], ["O", "1a", 0.7409, 0.7832, 0.7954], ["O", "1a", 0.7581, 0.1626, 0.5759], ["O", "1a", 0.8251, 0.2812, 0.2043], ["O", "1a", 0.8308, 0.3875, 0.8754], ["O", "1a", 0.9103, 0.8381, 0.3819]], "relaxed_in": "r²SCAN", "starting_structure": "a measured one from the Crystallography Open Database"}, "values": {"sites": {"Rb1": {"Vzz_1e21_V_per_m2": 1.46, "asymmetry": 0.79, "isotope": "87Rb", "quadrupole_coupling_size_MHz": 4.71, "highest_NQR_line_MHz": 2.59}, "Rb2": {"Vzz_1e21_V_per_m2": 2.29, "asymmetry": 0.92, "isotope": "87Rb", "quadrupole_coupling_size_MHz": 7.39, "highest_NQR_line_MHz": 4.18}, "H1": {"Vzz_1e21_V_per_m2": 2.65, "asymmetry": 0.15, "isotope": "2H", "quadrupole_coupling_size_MHz": 0.183, "highest_NQR_line_MHz": 0.144}, "H2": {"Vzz_1e21_V_per_m2": 2.95, "asymmetry": 0.16, "isotope": "2H", "quadrupole_coupling_size_MHz": 0.204, "highest_NQR_line_MHz": 0.161}, "H3": {"Vzz_1e21_V_per_m2": 2.88, "asymmetry": 0.15, "isotope": "2H", "quadrupole_coupling_size_MHz": 0.199, "highest_NQR_line_MHz": 0.156}, "H4": {"Vzz_1e21_V_per_m2": 2.98, "asymmetry": 0.14, "isotope": "2H", "quadrupole_coupling_size_MHz": 0.206, "highest_NQR_line_MHz": 0.162}, "I1": {"Vzz_1e21_V_per_m2": -58.5, "asymmetry": 0.5, "Vzz_axis": "at 53° to its shortest bond (to O)", "isotope": "127I", "quadrupole_coupling_size_MHz": 973, "highest_NQR_line_MHz": 279}, "I2": {"Vzz_1e21_V_per_m2": -57.9, "asymmetry": 0.44, "Vzz_axis": "at 52° to its shortest bond (to O)", "isotope": "127I", "quadrupole_coupling_size_MHz": 963, "highest_NQR_line_MHz": 279}, "I3": {"Vzz_1e21_V_per_m2": -54.6, "asymmetry": 0.05, "Vzz_axis": "at 53° to its shortest bond (to O)", "isotope": "127I", "quadrupole_coupling_size_MHz": 908, "highest_NQR_line_MHz": 272}, "I4": {"Vzz_1e21_V_per_m2": -54.6, "asymmetry": 0.11, "Vzz_axis": "at 56° to its shortest bond (to O)", "isotope": "127I", "quadrupole_coupling_size_MHz": 908, "highest_NQR_line_MHz": 272}, "I5": {"Vzz_1e21_V_per_m2": -57.8, "asymmetry": 0.41, "Vzz_axis": "at 48° to its shortest bond (to O)", "isotope": "127I", "quadrupole_coupling_size_MHz": 962, "highest_NQR_line_MHz": 280}, "I6": {"Vzz_1e21_V_per_m2": -55.7, "asymmetry": 0.48, "Vzz_axis": "at 53° to its shortest bond (to O)", "isotope": "127I", "quadrupole_coupling_size_MHz": 926, "highest_NQR_line_MHz": 267}, "O1": {"Vzz_1e21_V_per_m2": 15.8, "asymmetry": 0.11, "isotope": "17O", "quadrupole_coupling_size_MHz": 9.77, "highest_NQR_line_MHz": 2.92}, "O2": {"Vzz_1e21_V_per_m2": 14.4, "asymmetry": 0.24, "isotope": "17O", "quadrupole_coupling_size_MHz": 8.92, "highest_NQR_line_MHz": 2.65}, "O3": {"Vzz_1e21_V_per_m2": -12.4, "asymmetry": 0.95, "isotope": "17O", "quadrupole_coupling_size_MHz": 7.7, "highest_NQR_line_MHz": 2.05}, "O4": {"Vzz_1e21_V_per_m2": 14.7, "asymmetry": 0.13, "isotope": "17O", "quadrupole_coupling_size_MHz": 9.11, "highest_NQR_line_MHz": 2.72}, "O5": {"Vzz_1e21_V_per_m2": -13.1, "asymmetry": 0.83, "isotope": "17O", "quadrupole_coupling_size_MHz": 8.09, "highest_NQR_line_MHz": 2.2}, "O6": {"Vzz_1e21_V_per_m2": 15.6, "asymmetry": 0.13, "isotope": "17O", "quadrupole_coupling_size_MHz": 9.65, "highest_NQR_line_MHz": 2.89}, "O7": {"Vzz_1e21_V_per_m2": 13.8, "asymmetry": 0.34, "isotope": "17O", "quadrupole_coupling_size_MHz": 8.57, "highest_NQR_line_MHz": 2.52}, "O8": {"Vzz_1e21_V_per_m2": -13.3, "asymmetry": 0.81, "isotope": "17O", "quadrupole_coupling_size_MHz": 8.26, "highest_NQR_line_MHz": 2.25}, "O9": {"Vzz_1e21_V_per_m2": 14.9, "asymmetry": 0.17, "isotope": "17O", "quadrupole_coupling_size_MHz": 9.21, "highest_NQR_line_MHz": 2.75}, "O10": {"Vzz_1e21_V_per_m2": 14.9, "asymmetry": 0.08, "isotope": "17O", "quadrupole_coupling_size_MHz": 9.23, "highest_NQR_line_MHz": 2.76}, "O11": {"Vzz_1e21_V_per_m2": 14.6, "asymmetry": 0.16, "isotope": "17O", "quadrupole_coupling_size_MHz": 9.04, "highest_NQR_line_MHz": 2.7}, "O12": {"Vzz_1e21_V_per_m2": 14.7, "asymmetry": 0.23, "isotope": "17O", "quadrupole_coupling_size_MHz": 9.11, "highest_NQR_line_MHz": 2.71}, "O13": {"Vzz_1e21_V_per_m2": 14.8, "asymmetry": 0.25, "isotope": "17O", "quadrupole_coupling_size_MHz": 9.16, "highest_NQR_line_MHz": 2.71}, "O14": {"Vzz_1e21_V_per_m2": 14.9, "asymmetry": 0.1, "isotope": "17O", "quadrupole_coupling_size_MHz": 9.2, "highest_NQR_line_MHz": 2.75}, "O15": {"Vzz_1e21_V_per_m2": 14.8, "asymmetry": 0.19, "isotope": "17O", "quadrupole_coupling_size_MHz": 9.15, "highest_NQR_line_MHz": 2.72}, "O16": {"Vzz_1e21_V_per_m2": 15.0, "asymmetry": 0.21, "isotope": "17O", "quadrupole_coupling_size_MHz": 9.3, "highest_NQR_line_MHz": 2.77}, "O17": {"Vzz_1e21_V_per_m2": -13.3, "asymmetry": 0.8, "isotope": "17O", "quadrupole_coupling_size_MHz": 8.21, "highest_NQR_line_MHz": 2.24}, "O18": {"Vzz_1e21_V_per_m2": 13.9, "asymmetry": 0.26, "isotope": "17O", "quadrupole_coupling_size_MHz": 8.62, "highest_NQR_line_MHz": 2.55}}}, "ground_state": {"method": "r²SCAN", "program": "dft", "energy_above_hull_meV_per_atom": 0, "magnetic_order": "none"}, "notes_on_the_results": {"notes": ["By Löwdin's projections, I1's p orbital along the axis of Vzz holds 1.12 electrons, and the two across it 0.84 each on average; I2's p orbital along the axis of Vzz holds 1.14 electrons, and the two across it 0.85 each on average; I5's p orbital along the axis of Vzz holds 1.13 electrons, and the two across it 0.85 each on average. These counts move charge from anions to cations, so they compare only between sites with like neighbours, and to about 0.03 electron. In our tests such counts followed large changes of a gradient, but not always those of about 10%.", "Where the asymmetry is near 1, Vzz's sign and axis say little."]}, "run_times": {"this_property": ["r²SCAN single point with electric field gradients (30 atoms, 90 k-points): 53 s on 16 vCPUs (AMD EPYC).", "r²SCAN single point (30 atoms, 90 k-points): 55 s on 16 vCPUs (AMD EPYC).", "Together these used 29 vCPU-minutes."]}}